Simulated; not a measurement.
{"formula": "ZrTaTe4", "space_group": "C2/m", "property": "plasma frequency and Fermi velocity", "method": {"name": "r²SCAN+rVV10", "program": "The DFT code and BoltzTraP2 26.3.1", "known_error": "In our tests on 28 metals, its plasma frequencies missed the measured ones by 13% in the median and were mostly too high, most of all in the magnets Fe and FeSn, at 1.7 and 2.6 times the measured."}, "notes": ["BoltzTraP2 interpolated the bands from 352 irreducible k-points. The sums over the Fermi surface are at 300 K, without spin–orbit coupling. The plasma frequency is Drude's, unscreened. All electrons are taken to have one mean free path λ, which isn't calculated. Correlations that make electrons heavier are left out."], "structure": {"cell": {"a": 15.185, "b": 3.835, "c": 6.649, "beta": 116.31}, "sites": [["Zr", "2a", 0, 0, 0], ["Ta", "2d", 0, 0.5, 0.5], ["Te", "4i", 0.1301, 0, 0.4726], ["Te", "4i", 0.3676, 0, 0.0412]], "relaxed_in": "r²SCAN+rVV10", "starting_structure": "a calculated one from the Alexandria database"}, "values": {"plasma_frequency_eV": 3.59, "rms_fermi_velocity_1e5_m_per_s": 5.6, "resistivity_times_mean_free_path_1e-16_ohm_m2": 22.2, "lowest_plasma_frequency_eV": 1.46, "highest_plasma_frequency_eV": 4.32, "resistivity_times_mean_free_path_along_best_axis_1e-16_ohm_m2": 15.3, "resistivity_times_mean_free_path_along_worst_axis_1e-16_ohm_m2": 117}, "ground_state": {"method": "r²SCAN+rVV10", "program": "dft", "energy_above_hull_meV_per_atom": 40, "magnetic_order": "none"}, "notes_on_the_results": {"notes": ["The plasma frequency is 4.32 eV along b, 4.21 along c and 1.46 normal to the bc plane, with a root mean square of 3.59. On their own k-mesh, these sums have 0.45 states per eV and atom at the Fermi level.", "The resistivity times λ is 15.3 × 10⁻¹⁶ Ω m² along b, 16.3 along c and 117 normal to the bc plane, with a harmonic mean of 22.2."]}, "run_times": {"this_property": ["r²SCAN+rVV10 single point with band energies, 3 runs (6 atoms, 240 k-points): from 7 s (bands at 121 k-points) to 11 s (bands at 352 k-points) on 16 vCPUs (AMD EPYC), summing to 28 s.", "BoltzTraP2, band interpolation and Boltzmann transport, 2 runs (6 atoms, 6 bands): 3 s (121 irreducible k-points) and 4 s (352 irreducible k-points) on 4 vCPUs (Intel Xeon).", "Together these used 7.9 vCPU-minutes."]}}